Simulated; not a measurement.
{"formula": "C17H15ClO3S", "space_group": "P-1", "property": "orbital make-up of the electronic states", "method": {"name": "r²SCAN+rVV10, with Löwdin's projections of the states", "program": "our DFT code", "known_error": "In our tests on 61 crystals, our DFT code and VASP agreed within 0.05 eV on a centre and 1 point on a share nine times in ten, but another choice of orbitals often changes a share by 10 to 60% of itself, and typically moves a centre by 0.1 eV, or by 0.3 for an early metal's d and 0.7 for a metal's p."}, "notes": ["Our DFT code projects the states on free atoms' orbitals, made orthogonal by Löwdin's method, and our own script averages over energy, so counts and shares are approximate.", "A shell's centre is the mean energy of the middle 80% of its filled states, over all its element's atoms, and its marks are the means around their 10% and 90% points. Its count includes its share of the bonds, so a formally empty shell has one too.", "Energies are from the valence-band top, and states are counted down to −12 eV. A shell may have gaps between its marks, so its centre is a mean and needn't be a level. Weight in a distant band can pull a mark far out, and the centre too.", "The shares of the highest filled and the lowest empty state are means over any states that are degenerate with them. Those within 0.3 eV can differ, since a flatter band nearby can outweigh that state.", "The rest of the states lies in shells that aren't named, such as most elements' outer s, or in no orbital, as between the atoms.", "The remaining notes are on the crystal's structure and ground state.", "In a crystal of molecules, the gap in r²SCAN+rVV10 was typically 35 to 45% narrower than by G₀W₀ in our tests."], "caution": "Some of these results are doubtful; see the notes after them.", "structure": {"cell": {"a": 8.025, "b": 9.449, "c": 9.973, "alpha": 77.75, "beta": 77.6, "gamma": 78.43}, "sites": [["C", "2i", 0.0285, 0.2857, 0.397], ["C", "2i", 0.0798, 0.5702, 0.6328], ["C", "2i", 0.0983, 0.1752, 0.3223], ["C", "2i", 0.1745, 0.1136, 0.534], ["C", "2i", 0.1944, 0.0606, 0.4099], ["C", "2i", 0.2284, 0.108, 0.7748], ["C", "2i", 0.2478, 0.041, 0.6485], ["C", "2i", 0.2469, 0.3847, 0.9651], ["C", "2i", 0.2681, 0.2477, 0.0499], ["C", "2i", 0.2869, 0.5838, 0.2023], ["C", "2i", 0.2932, 0.9231, 0.3969], ["C", "2i", 0.3462, 0.9038, 0.6338], ["C", "2i", 0.3674, 0.8489, 0.5108], ["C", "2i", 0.391, 0.4398, 0.8835], ["C", "2i", 0.4247, 0.7772, 0.0258], ["C", "2i", 0.4324, 0.166, 0.0552], ["C", "2i", 0.4434, 0.6404, 0.1135], ["H", "2i", 0.0123, 0.4821, 0.6289], ["H", "2i", 0.1106, 0.1885, 0.7864], ["H", "2i", 0.1147, 0.5542, 0.7349], ["H", "2i", 0.1189, 0.4477, 0.9625], ["H", "2i", 0.1983, 0.5626, 0.5548], ["H", "2i", 0.1798, 0.6101, 0.145], ["H", "2i", 0.222, 0.0252, 0.8692], ["H", "2i", 0.2444, 0.6359, 0.2949], ["H", "2i", 0.3378, 0.1643, 0.7667], ["H", "2i", 0.3111, 0.877, 0.3033], ["H", "2i", 0.2962, 0.8395, 0.0228], ["H", "2i", 0.313, 0.4654, 0.2376], ["H", "2i", 0.3741, 0.5472, 0.818], ["H", "2i", 0.4072, 0.839, 0.719], ["H", "2i", 0.448, 0.0588, 0.1209], ["O", "2i", 0.0669, 0.7281, 0.8866], ["O", "2i", 0.073, 0.2496, 0.5257], ["O", "2i", 0.1103, 0.0211, 0.1384], ["S", "2i", 0.0857, 0.1738, 0.1505], ["Cl", "2i", 0.4967, 0.6781, 0.4997]], "relaxed_in": "r²SCAN+rVV10", "starting_structure": "a measured one from the Crystallography Open Database"}, "values": {"filled_shells": {"C 2p": {"electrons_per_atom": 2.8, "centre_eV": -4.72, "lower_mark_eV": -9.0, "upper_mark_eV": -1.0}, "H 1s": {"electrons_per_atom": 0.7, "centre_eV": -5.21, "lower_mark_eV": -9.3, "upper_mark_eV": -3.0}, "O 2p": {"electrons_per_atom": 4.6, "centre_eV": -4.07, "lower_mark_eV": -8.0, "upper_mark_eV": -1.9}, "S 3p": {"electrons_per_atom": 1.7, "centre_eV": -7.4, "lower_mark_eV": -10.6, "upper_mark_eV": -4.8}, "Cl 3p": {"electrons_per_atom": 5.1, "centre_eV": -3.19, "lower_mark_eV": -6.4, "upper_mark_eV": -1.5}}, "shares_within_0.3_eV_of_the_valence_band_top_percent": {"C 2p": 84, "Cl 3p": 7, "O 2p": 5, "H 1s": 3, "the rest": 1}, "shares_within_0.3_eV_of_the_conduction_band_bottom_percent": {"C 2p": 77, "O 2p": 6, "H 1s": 5, "S 3p": 4, "the rest": 8}, "shares_of_the_highest_filled_state_percent": {"C 2p": 84, "Cl 3p": 11, "H 1s": 2, "O 2p": 1, "the rest": 1}, "shares_of_the_lowest_empty_state_percent": {"C 2p": 78, "H 1s": 6, "O 2p": 5, "S 3p": 4, "the rest": 8}}, "ground_state": {"method": "r²SCAN+rVV10", "program": "our DFT code", "energy_above_hull_meV_per_atom": 207, "magnetic_order": "none"}, "notes_on_the_results": {"notes": ["What a shell has below the lowest energy that is counted, as in the 2s bands of N, O and F, is left out, so its count can be short. That limit may run through a band here, so the marks and centres of S 3p may depend on it.", "The remaining notes are on the crystal's structure and ground state.", "Its volume ends 5% smaller than in the measured structure from which it began. The calculation leaves out thermal and zero-point expansion."]}, "run_times": {"this_property": ["Our DFT code, r²SCAN+rVV10 single point with density of states (74 atoms, 36 k-points, 252-point k-mesh for the density of states): 2.3 min on 16 vCPUs (AMD EPYC)."]}}